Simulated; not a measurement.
{"formula": "SrZn3In", "space_group": "I4mm", "property": "orbital make-up of the electronic states", "method": {"name": "r²SCAN, with Löwdin's projections of the states", "program": "our DFT code", "known_error": "In our tests on 61 crystals, our DFT code and VASP agreed within 0.05 eV on a centre and 1 point on a share nine times in ten, but another choice of orbitals often changes a share by 10 to 60% of itself, and typically moves a centre by 0.1 eV, or by 0.3 for an early metal's d and 0.7 for a metal's p."}, "notes": ["Our DFT code projects the states on free atoms' orbitals, made orthogonal by Löwdin's method, and our own script averages over energy, so counts and shares are approximate.", "A shell's centre is the mean energy of the middle 80% of its filled states, over all its element's atoms, and its marks are the means around their 10% and 90% points. Its count includes its share of the bonds, so a formally empty shell has one too.", "In our tests against measurement (in arXiv:1505.05245 and arXiv:2007.11150), r²SCAN put the d states of Zn and Cd 1.6 to 3.2 eV too high.", "Energies are from the Fermi level, and states are counted down to −17 eV. A shell may have gaps between its marks, so its centre is a mean and needn't be a level. Weight in a distant band can pull a mark far out, and the centre too.", "Densities of states are of both spins, and are converged to about 5%, except beside narrow peaks and in dips. Those at the Fermi level are averaged over about 0.1 eV, so beside a steep edge they take in its tail.", "The rest of the states lies in shells that aren't named, such as most elements' outer s, or in no orbital, as between the atoms. Most metals' empty p shells aren't projected on, so their neighbours' counts and shares take in part of that weight.", "The empty d shell of Sr is projected on for the shares, and not for the counts.", "The d shell of Sr is wide enough to take in part of the neighbours' states, so its weight at the Fermi level can be too high.", "These states are calculated without spin–orbit coupling, which would split In 5p."], "values": {"filled_shells": {"Zn 3d": {"electrons_per_atom": 10.0, "centre_eV": -7.37, "lower_mark_eV": -7.8, "upper_mark_eV": -7.0}, "In 5s": {"electrons_per_atom": 1.6, "centre_eV": -5.57, "lower_mark_eV": -8.1, "upper_mark_eV": -1.9}, "In 5p": {"electrons_per_atom": 3.4, "centre_eV": -2.13, "lower_mark_eV": -5.8, "upper_mark_eV": -0.4}}, "states_at_the_fermi_level_per_eV_per_atom": 0.43, "mean_states_per_eV_per_atom_in_ranges_from_the_fermi_level": {"−1.5 to 0 eV": 0.45, "−0.3 to 0 eV": 0.45, "0 to 0.3 eV": 0.4, "0 to 1.5 eV": 0.32}, "shares_at_the_fermi_level_percent": {"Sr 4d": 32, "In 5p": 31, "In 5s": 2, "Zn 3d": 1, "the rest": 33}, "states_at_the_fermi_level_per_eV_per_atom_of_its_element": {"Sr 4d": 0.69, "Zn 3d": 0.009, "In 5s": 0.042, "In 5p": 0.66}}, "structure": {"cell": {"a": 4.479, "c": 10.985}, "sites": [["Sr", "2a", 0, 0, 0], ["Zn", "2a", 0, 0, 0.3761], ["Zn", "4b", 0, 0.5, 0.2649], ["In", "2a", 0, 0, 0.624]], "relaxed_in": "r²SCAN", "starting_structure": "a calculated one from the Alexandria database"}, "ground_state": {"method": "r²SCAN", "program": "our DFT code", "energy_above_hull_meV_per_atom": 71, "magnetic_order": "none"}, "notes_on_the_results": {"notes": ["Within 1.5 eV of the Fermi level the density of states, per eV and atom and averaged over about 0.1 eV, is highest (0.60) at −0.65 eV. It stays above half of that from −2.23 to +0.83 eV, which reaches beyond those 1.5 eV. Within 1.5 eV of the Fermi level it is lowest (0.24) at the upper end of that range.", "The remaining notes are on the crystal's structure and ground state.", "The crystal's relaxation began in space group Fmm2 with 5 atoms in the primitive cell, and ended within 0.03 Å of the higher symmetry of space group I4mm."]}, "run_times": {"this_property": ["Our DFT code, r²SCAN single point with density of states, 2 runs (5 atoms, 9×9×9 k-mesh, 16×16×16 k-mesh for the density of states): 63 to 77 s each on 4 vCPUs (AMD EPYC).", "Of these, the runs added for the analysis of the shells (methods run: r²SCAN) used 4.2 vCPU-minutes.", "Of these, the runs added for the analysis of the Fermi level (methods run: r²SCAN) used 5.1 vCPU-minutes.", "A calculation may also rest on runs that weren't added for it."]}}